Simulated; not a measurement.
{"formula": "Cu3PtO6", "space_group": "R3", "property": "relaxed structure and formation energy", "method": {"name": "r²SCAN", "program": "dft", "known_error": "On oxides and halides in our tests, it missed measured formation enthalpies by 0.07 eV per atom and volumes by 1% on average. Its competing phases and elements may have used one too. Put on one zero, their energies agreed within 0.13 meV per atom in nine of ten, but about one magnetic run in fifty ended in another state."}, "notes": ["A learned potential took the relaxation's first steps, and DFT finished it. No distortion of lower symmetry was looked for, except any that an order of spins or orbitals brings, so the crystal may be unstable against one.", "The values with spin–orbit coupling rest on a further run, with no atom moved and the spins started along c. All the others leave it out.", "The hull is built from a list of measured and predicted phases of these elements, in the same method. Most of those were relaxed by a learned potential and then loosely by DFT, which in a few left the potential's cell as it was.", "In our tests the cohesive energies of 22 transition metals missed by 0.4 eV per atom on average, and a compound carries its elements' errors in proportion.", "A label such as Cu1 counts that element's sites, in the structure's order.", "The formation energy is relative to fcc Cu, fcc Pt and O₂ molecules.", "Our list of phases has no other structure of this formula, so none was compared.", "Without a U, r²SCAN can turn an insulating oxide or halide with moments into a metal.", "r²SCAN can give a metal moments that are too large, or that the real one lacks, and can choose the wrong order."], "caution": "Some of these results are doubtful; see the notes after them.", "values": {"formation_energy_eV_per_atom": -0.604, "energy_above_hull_meV_per_atom": 52, "cohesive_energy_eV_per_atom": 4.04, "band_gap_eV": 0.0, "states_at_fermi_level_per_eV_per_atom": 0.28, "unenhanced_sommerfeld_coefficient_mJ_per_K2_per_mol_of_atoms": 0.66, "density_g_per_cm3": 8.0, "volume_Å3_per_atom": 10.0, "magnetic_order": "antiferromagnetic", "kind_of_order_is_decided_in_this_method": true, "net_moment_μB_per_formula_unit": 0.0, "formation_energy_with_spin_orbit_eV_per_atom": -0.613, "band_gap_with_spin_orbit_eV": 0.0, "states_at_fermi_level_with_spin_orbit_per_eV_per_atom": 0.29, "dimensions_of_bonding": 3, "is_polar": true, "nearest_neighbours_Å": {"Cu–O": 1.96, "Pt–O": 2.0}, "neighbours": {"Cu1": "6 O (3 at 1.98 and 3 at 2.02 Å) [CuO₆ octahedron, angles 83 to 99°]", "Cu2": "6 O (3 at 1.98 and 3 at 2.10 Å) [CuO₆ octahedron, angles 79 to 103°]", "Cu3": "6 O (3 at 1.96 and 3 at 2.09 Å) [CuO₆ octahedron, angles 79 to 102°]", "Pt": "6 O (3 at 2.00 and 3 at 2.01 Å) [PtO₆ octahedron, angles 83 to 99°]", "O1": "3 Cu (2 at 1.98 and 1 at 2.09 Å) and 1 Pt at 2.01 Å", "O2": "3 Cu (1 at 1.96, 1 at 2.02 and 1 at 2.10 Å) and 1 Pt at 2.00 Å"}, "shortest_distances_of_other_pairs_Å": {"Cu–Pt": 2.71, "Cu–Cu": 2.73}, "lowest_mixture_of_other_formulas": [{"formula": "Cu3O4", "space_group": "P2_1/c", "share_of_atoms": 0.7, "formation_energy_eV_per_atom": -0.668, "structure_is_by_analogy": true}, {"formula": "PtO2", "space_group": "Pnnm", "share_of_atoms": 0.3, "formation_energy_eV_per_atom": -0.625, "structure_is_from": "the Materials Project"}], "energy_above_that_mixture_meV_per_atom": 52}, "structure": {"cell": {"a": 5.047, "c": 13.603}, "sites": [["Cu", "3a", 0, 0, 0], ["Cu", "3a", 0, 0, 0.2007], ["Cu", "3a", 0, 0, 0.4927], ["Pt", "3a", 0, 0, 0.6919], ["O", "9b", 0.0071, 0.6993, 0.5967], ["O", "9b", 0.0285, 0.3613, 0.7627]], "relaxed_in": "r²SCAN", "before_relaxation": {"source": "a calculated one from the Alexandria database", "space_group": "R3", "cell": {"a": 5.115, "c": 13.745}, "sites": [["Cu", "3a", 0, 0, 0], ["Cu", "3a", 0, 0, 0.2019], ["Cu", "3a", 0, 0, 0.4912], ["Pt", "3a", 0, 0, 0.6908], ["O", "9b", 0.0097, 0.6999, 0.5957], ["O", "9b", 0.0279, 0.36, 0.761]]}}, "notes_on_the_results": {"notes": ["The states at the Fermi level are averaged over about 0.1 eV. Its bands overlap so little that this average may be what gives it most of them, so they and the Sommerfeld coefficient are only rough.", "Through its 6 O, Cu1 shares a face with 1 Cu, edges with 3 Pt, and corners with 9 Cu (Cu–O–Cu 120 to 135°). Through its 6 O, Cu2 shares a face with 1 Cu, edges with 3 Cu, and corners with 3 Cu (Cu–O–Cu 120°) and 6 Pt. Through its 6 O, Cu3 shares a face with 1 Pt, edges with 3 Cu, and corners with 6 Cu (Cu–O–Cu 132 to 135°) and 3 Pt. Through its 6 O, Pt shares a face with 1 Cu, edges with 3 Cu, and corners with 9 Cu.", "In its magnetic order, a distortion strains the crystal by up to 1.5% and shifts atoms by up to 0.04 Å, which is averaged out in the structure that is given. Before that averaging, Cu2 has 6 O at 1.94 to 2.15 Å; Cu3 has 6 O at 1.93 to 2.12 Å; Cu1 has 6 O at 1.96 to 2.06 Å.", "It has no gap, as the valence and conduction bands overlap, by at least 0.16 eV.", "With spin–orbit coupling it has no gap, as the valence and conduction bands overlap by at least 0.15 eV. Without it there is none, as they overlap by at least 0.16 eV. The two overlaps come from different k-points, so a change in them needn't all be the coupling's."]}, "run_times": {"relaxation_and_ground_state": ["The learned potential PET-MAD, first guess at the structure, which DFT may not use (10 atoms): 13 s on 4 vCPUs (AMD EPYC).", "r²SCAN single point, 12 runs (10 atoms): from 12 s (98 k-points, spin-polarised) to 27 s (392 k-points, spin-polarised, light settings) on 4 vCPUs (AMD EPYC), summing to 4.2 min.", "r²SCAN single point, 29 runs (spin-polarised): from 8 s (20 atoms, 196 k-points, light settings) to 85 s (20 atoms, 500 k-points) on 16 vCPUs (AMD EPYC), summing to 12 min.", "r²SCAN relaxation, 4 runs (spin-polarised): from 20 s (10 atoms, 432 k-points, 6 steps) to 74 s (20 atoms, 200 k-points, 7 steps) on 16 vCPUs (AMD EPYC), summing to 2.9 min.", "r²SCAN single point with band energies, 3 runs (20 atoms, 500 k-points, spin-polarised): from 75 s to 1.8 min (both of those: bands at 281 k-points) on 16 vCPUs (AMD EPYC), summing to 4.5 min.", "r²SCAN single point with density of states (20 atoms, 96 k-points, 768-point k-mesh for the density of states, spin-polarised): 60 s on 16 vCPUs (AMD EPYC).", "r²SCAN+SOC single point with density of states (20 atoms, 96 k-points, 768-point k-mesh for the density of states): 20 min on 16 vCPUs (AMD EPYC).", "r²SCAN+SOC single point with band energies (20 atoms, 96 k-points, bands at 13 k-points): 4.0 min on 16 vCPUs (AMD EPYC).", "Together these used 12 vCPU-hours."]}}